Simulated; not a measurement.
{"formula": "Ti2Ir5Si", "space_group": "Pbam", "property": "electric field gradients and quadrupole couplings", "method": {"name": "r²SCAN", "program": "dft", "known_error": "These runs use's own PAW data, which differ from the ground state's."}, "notes": ["The gradients are for atoms at rest. Vzz is the tensor's principal value of largest size. A coupling is the size of eQVzz/h, for the isotope's tabulated quadrupole moment Q (Stone, IAEA, INDC(NDS)-0833, 2021). A site's number counts its element's sites in the structure's order.", "Spin–orbit coupling is left out, which can move the gradients at and beside Ir. In our tests it moved some heavy elements' by next to nothing, and Bi's in Bi₂Se₃ by over half."], "caution": "Some of these results are doubtful; see the notes after them.", "structure": {"cell": {"a": 5.402, "b": 10.617, "c": 3.911}, "sites": [["Ti", "4g", 0.1817, 0.14, 0], ["Ir", "2b", 0, 0, 0.5], ["Ir", "4g", 0.185, 0.3939, 0], ["Ir", "4h", 0.0638, 0.746, 0.5], ["Si", "2d", 0, 0.5, 0.5]], "relaxed_in": "r²SCAN", "starting_structure": "a calculated one from the Alexandria database"}, "values": {"sites": {"Ti": {"Vzz_1e21_V_per_m2": -1.21, "asymmetry": 0.25, "isotope": "49Ti", "quadrupole_coupling_size_MHz": 7.22, "highest_NQR_line_MHz": 1.54}, "Ir1": {"Vzz_1e21_V_per_m2": 11.6, "asymmetry": 0.39, "Vzz_axis": "at 50° to its shortest bond (to Ti)", "isotope": "191Ir", "quadrupole_coupling_size_MHz": 229, "highest_NQR_line_MHz": 117}, "Ir2": {"Vzz_1e21_V_per_m2": 10.2, "asymmetry": 0.08, "Vzz_axis": "at 52° to its shortest bond (to Si)", "isotope": "191Ir", "quadrupole_coupling_size_MHz": 201, "highest_NQR_line_MHz": 100}, "Ir3": {"Vzz_1e21_V_per_m2": -9.33, "asymmetry": 0.97, "Vzz_axis": "towards a neighbouring Ir", "isotope": "191Ir", "quadrupole_coupling_size_MHz": 184, "highest_NQR_line_MHz": 105}, "Si": {"Vzz_1e21_V_per_m2": 3.12, "asymmetry": 0.86}}}, "ground_state": {"method": "r²SCAN", "program": "dft", "energy_above_hull_meV_per_atom": 0, "magnetic_order": "none"}, "notes_on_the_results": {"notes": ["By Löwdin's projections in the DFT code, Ir1's d orbitals hold 8.03 electrons, and dxy + dx²−y² − (dxz + dyz)/2 − dz² is −0.15, with z along the axis of Vzz; Ir2's d orbitals hold 8.03 electrons, and dxy + dx²−y² − (dxz + dyz)/2 − dz² is 0.00, with z along the axis of Vzz; Ir3's d orbitals hold 7.99 electrons, and dxy + dx²−y² − (dxz + dyz)/2 − dz² is 0.00, with z along the axis of Vzz. These counts move charge from anions to cations, so they compare only between sites with like neighbours, and to about 0.03 electron. A positive imbalance makes Vzz more positive, but uneven p orbitals, which aren't counted, often outweigh it.", "The gradient at Ir1, Ir2 and Ir3 is less sure than the known error says.", "At Ti and Si, a coarser mesh of k-points may change the gradient by up to a quarter, or by 0.04 × 10²¹ V/m² where it is small.", "Where the asymmetry is near 1, Vzz's sign and axis say little."]}, "run_times": {"this_property": ["r²SCAN single point with electric field gradients (16 atoms, 840 k-points): 2.6 min on 4 vCPUs (Intel Xeon).", "r²SCAN single point with electric field gradients on a coarser k-mesh as a check (16 atoms, 420 k-points): 49 s on 4 vCPUs (Intel Xeon).", "r²SCAN single point (16 atoms, 420 k-points): 19 s on 16 vCPUs (AMD EPYC).", "Together these used 19 vCPU-minutes."]}}